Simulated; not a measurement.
{"formula": "Ca6Ni5O15", "space_group": "P2_1", "property": "lattice thermal conductivity", "of": {"temperature_K": 600}, "method": {"name": "the phonons' Boltzmann equation with three-phonon, four-phonon and isotope scattering but none by spins, and wave-like tunnelling between branches, on forces from r²SCAN+U", "program": "The DFT code, phono3py 4.13 and FourPhonon 1.3, with our own scripts for the force constants", "known_error": "In our test of r²SCAN near 300 K on 7 crystals with such strongly damped phonons, it was typically a factor of 1.4 from the measured value, and mostly too low. None of those was a metal or a magnet, or held hydrogen."}, "notes": ["Those differ slightly, which adds to the error of any difference between the runs, and can by itself fail a check.", "The crystal is taken as perfectly ordered, and any mixing of its elements on one kind of site, as in a solid solution, would usually lower the conductivity, and greatly if their masses differ widely.", "The conductivity is a mean over directions, for the perfect lattice as it is at 0 K, whether or not that survives to this temperature.", "The force constants were fitted to the forces in 138 randomly displaced supercells, with Born charges found by perturbation theory with PBEsol+U, on the crystal as relaxed in that, with a U of 6.2 eV on Ni.", "The forces are those of the antiferromagnetic state that was calculated, at 0 K. Heat that the spins carry is left out, and so is their scattering of phonons. That scattering would lower the lattice's part, above all where the spins are disordered. In our test at 300 K, MnF₂, MnO and MnTe, and NiO and Fe₂O₃ with a U, came out at 0.7 to 1.4 times their measured conductivities, but Cr₂O₃ at 3.4 times.", "The strongest bonds set the cubic forces' share, which says little of a loosely held atom.", "The carriers' medians are weighted by the heat that each mode carries, and that of the free path needn't be the product of the other two. These medians follow whichever modes still carry the heat, so more scattering can raise them.", "The carriers' speed along a direction is only its part that way, and the figures that name no direction are of the mean.", "Branches are counted from the lowest at each wavevector.", "The phonons' mesh has 75 wavevectors, and a listed mode's share of the heat is that of all its equivalent wavevectors together. The modes nearest Γ also stand for the longer waves that the mesh misses, so their shares, and those of the lowest frequencies, depend on the mesh.", "Tunnelling between branches is in the conductivity, and is left out of the shares of the heat and of the medians.", "The grains' walls are taken to scatter every phonon. The values by axis within one grain have the bulk crystal's tunnelling.", "An element's sites are numbered in the order in which the structure lists them.", "The heat capacity and the diffusivity too are the vibrations' alone.", "Wavevectors q are in the reciprocal axes of the conventional cell.", "The remaining notes are on the crystal's structure and ground state.", "In our tests on oxides, the gap in r²SCAN with a U missed measured ones by 0.5 eV on average, and was about as often too wide as too narrow.", "r²SCAN+U can choose the wrong magnetic order, or give one to a crystal that really has none.", "With a U, an order of the d orbitals can distort a crystal far more than it really does."], "caution": "Some of these results are doubtful; see the notes after them.", "values": {"conductivity_W_per_m_K": 2.2, "conductivity_by_axis_W_per_m_K": {"a": 2.4, "b": 1.6, "c": 2.8}, "principal_conductivities_W_per_m_K": [1.5, 1.6, 3.4], "isotopically_pure_conductivity_W_per_m_K": 2.2, "conductivity_in_100_nm_grains_W_per_m_K": 2.0, "conductivity_by_axis_within_one_100_nm_grain_W_per_m_K": {"a": 2.2, "b": 1.4, "c": 2.6}, "frequency_below_which_heat_is_carried_in_100_nm_grains_cm-1": {"50%": 64, "90%": 178}, "percent_of_heat_by_the_lowest_three_branches_in_100_nm_grains": 63, "lattice_thermal_diffusivity_mm2_per_s": 0.65, "isochoric_heat_capacity_MJ_per_m3_K": 3.38, "heat_carriers": {"median_free_path_nm": 8.9, "median_speed_km_per_s": 3.4, "median_lifetime_ps": 2.5, "percent_of_heat_capacity_that_carries_half_the_heat": 0.5}, "heat_carriers_along_the_best_direction": {"median_speed_km_per_s": 3.2, "median_lifetime_ps": 1.7, "percent_of_heat_capacity_that_carries_half_the_heat": 0.57}, "heat_carriers_along_the_worst_direction": {"median_speed_km_per_s": 2.3, "median_lifetime_ps": 3.2, "percent_of_heat_capacity_that_carries_half_the_heat": 0.18}, "frequency_below_which_heat_is_carried_cm-1": {"50%": 60, "90%": 166}, "percent_of_heat_by_frequency_cm-1": {"0 to 50": 36, "50 to 100": 45, "100 to 150": 7, "150 to 200": 4, "200 to 250": 1, "250 to 300": 1, "300 to 350": 2, "over 350": 3}, "percent_of_heat_by_branch": {"1": 24, "2": 29, "3": 14, "4": 3, "5": 7, "6": 2, "7 to 156": 21}, "modes_that_carry_the_most_heat": [{"branch": 2, "at": "q = (1/5, 1/5, 0)", "equivalent_wavevectors": 4, "frequency_cm-1": 49, "speed_km_per_s": 4.3, "lifetime_ps": 5.9, "percent_of_heat": 5.3}, {"branch": 2, "at": "q = (1/5, 0, 0)", "equivalent_wavevectors": 2, "frequency_cm-1": 43, "speed_km_per_s": 4.3, "lifetime_ps": 9.1, "percent_of_heat": 5.0}, {"branch": 3, "at": "q = (0, 1/5, 0)", "equivalent_wavevectors": 2, "frequency_cm-1": 48, "speed_km_per_s": 6.1, "lifetime_ps": 6.7, "percent_of_heat": 4.7}, {"branch": 2, "at": "q = (0, 1/5, 0)", "equivalent_wavevectors": 2, "frequency_cm-1": 27, "speed_km_per_s": 3.6, "lifetime_ps": 14, "percent_of_heat": 3.4}, {"branch": 2, "at": "q = (0, 1/5, 1/3)", "equivalent_wavevectors": 4, "frequency_cm-1": 56, "speed_km_per_s": 3.7, "lifetime_ps": 4.1, "percent_of_heat": 3.2}, {"branch": 1, "at": "q = (1/5, 1/5, 0)", "equivalent_wavevectors": 4, "frequency_cm-1": 43, "speed_km_per_s": 3.3, "lifetime_ps": 5.7, "percent_of_heat": 3.0}, {"branch": 2, "at": "q = (0, 0, 1/3)", "equivalent_wavevectors": 2, "frequency_cm-1": 46, "speed_km_per_s": 3.7, "lifetime_ps": 6.0, "percent_of_heat": 3.0}, {"branch": 5, "at": "q = (0, 1/5, 1/3)", "equivalent_wavevectors": 4, "frequency_cm-1": 85, "speed_km_per_s": 5.0, "lifetime_ps": 2.0, "percent_of_heat": 2.8}], "heat_capacity_weighted_anharmonic_linewidth_percent_of_frequency": 5.0, "cubic_forces_at_classical_thermal_displacements_percent_of_harmonic": 22, "four_phonon_percent_of_heat_carrying_phonons_scattering": 11, "tunnelling_percent_of_conductivity": 44}, "structure": {"cell": {"a": 6.655, "b": 9.138, "c": 9.783, "beta": 95.17}, "sites": [["Ca", "2a", 0.001, 0, 0.2449], ["Ca", "2a", 0.1857, 0.3003, 0.099], ["Ca", "2a", 0.1928, 0.8047, 0.5918], ["Ca", "2a", 0.3554, 0.969, 0.9243], ["Ca", "2a", 0.3571, 0.475, 0.4283], ["Ca", "2a", 0.4953, 0.3386, 0.7556], ["Ni", "2a", 0.0004, 0.6485, 0.2513], ["Ni", "2a", 0.1976, 0.6427, 0.0511], ["Ni", "2a", 0.2028, 0.1513, 0.5512], ["Ni", "2a", 0.3989, 0.1534, 0.3499], ["Ni", "2a", 0.4034, 0.6446, 0.8533], ["O", "2a", 0.0738, 0.6216, 0.4395], ["O", "2a", 0.0766, 0.1215, 0.9356], ["O", "2a", 0.1517, 0.249, 0.3805], ["O", "2a", 0.1531, 0.7393, 0.8777], ["O", "2a", 0.1581, 0.2952, 0.679], ["O", "2a", 0.1644, 0.7903, 0.18], ["O", "2a", 0.2101, 0.5282, 0.2076], ["O", "2a", 0.2167, 0.0318, 0.7055], ["O", "2a", 0.2606, 0.4771, 0.9466], ["O", "2a", 0.2785, 0.9949, 0.4393], ["O", "2a", 0.3405, 0.0615, 0.1566], ["O", "2a", 0.3402, 0.5704, 0.6726], ["O", "2a", 0.4676, 0.7027, 0.0377], ["O", "2a", 0.473, 0.2139, 0.55], ["O", "2a", 0.4928, 0.3166, 0.2603]], "relaxed_in": "r²SCAN+U (U = 2.4 eV on Ni)", "starting_structure": "a guess, made by putting other elements into another crystal's structure, and relaxing or resizing it with learned potentials"}, "ground_state": {"method": "r²SCAN+U", "program": "dft", "energy_above_hull_meV_per_atom": 30, "magnetic_order": "antiferromagnetic", "kind_of_order_is_decided_in_this_method": false}, "notes_on_the_results": {"notes": ["The direction of the lowest principal value lies 36° from the normal to b and c.", "The conductivity would be 7% higher without four-phonon scattering, and unchanged in the relaxation-time approximation.", "Our own correction for the longest sound waves, which phono3py's mesh samples poorly, gives 11% of the conductivity.", "Tunnelling isn't calculated again for the mean values without four-phonon scattering, with one isotope of each element and in grains, but is held at 0.97 W/(m K).", "By the fitted force constants, the lowest optical mode at Γ is 55 cm⁻¹, with 51% of its kinetic energy on O and 45% on Ni (11% on Ni1); and the lowest mode of the waves that double the cell, at q = (0, 1/2, 0), is 47 cm⁻¹, with 47% of its kinetic energy on Ni (11% on Ni1) and 44% on O.", "At 600 K its phonons are strongly damped. Heat then also shifts their frequencies, which is left out, and can change the value by a third or more.", "A separate calculation of its harmonic spectrum, by frozen waves, found no imaginary mode at its own wavevectors.", "The remaining notes are on the crystal's structure and ground state.", "The crystal's relaxation began in space group R32 with 26 atoms in the primitive cell, and didn't keep that symmetry.", "Against the structure on which the magnetic orders were first compared, the lowest one's relaxation shifts atoms by up to 0.12 Å."]}, "run_times": {"this_property": ["Drawing of randomly displaced supercells: 18 s on 4 vCPUs (AMD EPYC).", "r²SCAN+U single point, 142 runs (spin-polarised): from 86 s (156 atoms, 4 k-points) to 21 min (260 atoms, 6 k-points) on 16 vCPUs, summing to 12 h.", "r²SCAN+U single point, 2 runs (260 atoms, 9 k-points, spin-polarised): 9.4 min each on 32 vCPUs (AMD EPYC).", "r²SCAN+U single point (208 atoms, 4 k-points, spin-polarised): 1.7 h on 16 vCPUs (Intel Xeon).", "r²SCAN+U single point, with its SCF unconverged, 2 runs (260 atoms, 4 k-points, spin-polarised): 68 min to 2.3 h each on 32 vCPUs (AMD EPYC).", "r²SCAN+U single point, out of memory (260 atoms, 4 k-points, spin-polarised): 42 s on 32 vCPUs (AMD EPYC).", "PBEsol+U single point, 3 runs (52 atoms, spin-polarised): from 35 s (16 k-points) to 2.1 min (64 k-points) on 16 vCPUs (AMD EPYC), summing to 3.4 min.", "PBEsol+U search for the lowest filling of the orbitals (52 atoms, 6 k-points, spin-polarised, light settings): 3.8 min on 4 vCPUs (AMD EPYC).", "PBEsol+U relaxation, 2 runs (52 atoms, spin-polarised): 2.6 min (72 k-points, 2 steps) and 4.5 min (36 k-points, 9 steps) on 16 vCPUs (AMD EPYC).", "PBEsol+U single point with band energies, 3 runs (52 atoms, 72 k-points, spin-polarised): from 3.5 min (bands at 34 k-points) to 9.4 min (bands at 155 k-points) on 16 vCPUs (AMD EPYC), summing to 17 min.", "PBEsol+U DFPT permittivity and Born charges with their ground state (52 atoms, 40 k-points, 48-point k-mesh for the field's response in a reduced basis, spin-polarised): 21 min on 32 vCPUs (AMD EPYC).", "phono3py and FourPhonon, phonon Boltzmann transport with three-phonon scattering and randomly sampled four-phonon processes, after a fit of force constants to given forces (52 atoms, 75 three-phonon q-points): 1.7 h on 16 vCPUs (Intel Xeon).", "Together these used 391 vCPU-hours."]}}